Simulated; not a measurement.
{"formula": "K2ZnCl4", "space_group": "Pnma", "property": "band gap", "method": {"name": "HSE06, without phonons or spin–orbit coupling, but for the values that name the coupling", "program": "dft"}, "notes": ["The remaining notes are on the crystal's structure and ground state.", "A real form can lie above another if it is made at high pressure or temperature. DFT can also misrank two forms, as r²SCAN puts rutile above anatase, and hcp Co above bcc."], "values": {"band_gap_eV": 5.96, "gap_type": "direct", "valence_top_at": "Γ", "conduction_bottom_at": "Γ", "least_direct_gap_eV": 5.96, "band_gap_with_spin_orbit_eV": 5.96}, "structure": {"cell": {"a": 8.831, "b": 7.013, "c": 12.403}, "sites": [["K", "4c", 0.0192, 0.25, 0.1785], ["K", "4c", 0.3845, 0.25, 0.9303], ["Zn", "4c", 0.2838, 0.25, 0.5747], ["Cl", "4c", 0.0362, 0.25, 0.9204], ["Cl", "4c", 0.1861, 0.25, 0.4052], ["Cl", "8d", 0.1775, 0.5062, 0.6538]], "relaxed_in": "r²SCAN+rVV10", "starting_structure": "a calculated one from the Materials Project"}, "ground_state": {"method": "r²SCAN+rVV10", "program": "dft", "energy_above_hull_meV_per_atom": 8, "band_gap_eV": 5.13, "magnetic_order": "none"}, "notes_on_the_results": {"notes": ["Spin–orbit coupling doesn't change the gap in r²SCAN on this structure, and so is taken not to change HSE06's.", "The remaining notes are on the crystal's structure and ground state.", "The crystal lies 8 meV per atom above another structure of this formula, in space group Pna2_1."], "on_the_method": {"known_error": "In our tests on ten ionic halides to which it gave 4 to 6 eV, HSE06 was 1.1 to 2.6 eV narrower than the measured band gap."}}, "run_times": {"this_property": ["HSE06 single point with band energies (28 atoms, 8 k-points, bands at 4 k-points): 37 s on 32 vCPUs (AMD EPYC).", "r²SCAN single point (28 atoms, 18 k-points): 21 s on 4 vCPUs (AMD EPYC).", "r²SCAN single point (28 atoms, 48 k-points): 16 s on 16 vCPUs (AMD EPYC).", "r²SCAN single point with band energies (28 atoms, 18 k-points, bands at 44 k-points): 21 s on 16 vCPUs (Intel Xeon).", "r²SCAN single point with band energies (28 atoms, 18 k-points, bands at 4 k-points): 22 s on 4 vCPUs (AMD EPYC).", "r²SCAN+SOC single point with band energies (28 atoms, 18 k-points, with a search for the band edges over many further k-points): 27 s on 16 vCPUs (AMD EPYC).", "Together these used 40 vCPU-minutes.", "Of these, the runs added for a study of the band edges with spin–orbit coupling (methods run: r²SCAN, r²SCAN+SOC) used 20 vCPU-minutes.", "A calculation may also rest on runs that weren't added for it."]}}